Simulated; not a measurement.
{"formula": "Ti2Nb2C3", "space_group": "C2/m", "property": "electric field gradients and quadrupole couplings", "method": {"name": "r²SCAN", "program": "dft", "known_error": "In our tests on 74 crystals, 83 quadrupole couplings of various elements lay typically 10% from the measured ones, and within 25% four times in five, though small ones can be far off."}, "notes": ["The gradients are for atoms at rest. Vzz is the tensor's principal value of largest size. A coupling is the size of eQVzz/h, for the isotope's tabulated quadrupole moment Q (Stone, IAEA, INDC(NDS)-0833, 2021). A site's number counts its element's sites in the structure's order."], "caution": "Some of these results are doubtful; see the notes after them.", "structure": {"cell": {"a": 10.194, "b": 3.116, "c": 5.384, "beta": 99.59}, "sites": [["Ti", "4i", 0.3736, 0, 0.1106], ["Nb", "4i", 0.1313, 0, 0.3661], ["C", "2a", 0, 0, 0], ["C", "4i", 0.2501, 0, 0.7535]], "relaxed_in": "r²SCAN", "starting_structure": "a calculated one from the Alexandria database"}, "values": {"sites": {"Ti": {"Vzz_1e21_V_per_m2": 2.08, "asymmetry": 0.23, "isotope": "49Ti", "quadrupole_coupling_size_MHz": 12.4, "highest_NQR_line_MHz": 2.65}, "Nb": {"Vzz_1e21_V_per_m2": -8.83, "asymmetry": 0.23, "Vzz_axis": "towards a neighbouring C", "isotope": "93Nb", "quadrupole_coupling_size_MHz": 68.4, "highest_NQR_line_MHz": 11.3}, "C1": {"Vzz_1e21_V_per_m2": -0.74, "asymmetry": 0.8}, "C2": {"Vzz_1e21_V_per_m2": 0.39, "asymmetry": 0.58}}}, "ground_state": {"method": "r²SCAN", "program": "dft", "energy_above_hull_meV_per_atom": 11, "magnetic_order": "none"}, "notes_on_the_results": {"notes": ["By Löwdin's projections, Nb's d orbitals hold 4.05 electrons, and dxy + dx²−y² − (dxz + dyz)/2 − dz² is +0.04, with z along the axis of Vzz. These counts move charge from anions to cations, so they compare only between sites with like neighbours, and to about 0.03 electron. A positive imbalance makes Vzz more positive, but uneven p orbitals, which aren't counted, often outweigh it.", "At Ti, C1 and C2, a coarser mesh of k-points may change the gradient by up to a quarter, or by 0.04 × 10²¹ V/m² where it is small.", "Where the asymmetry is near 1, Vzz's sign and axis say little."]}, "run_times": {"this_property": ["r²SCAN single point with electric field gradients, 2 runs (7 atoms): 12 s (2,400 k-points) and 19 s (5,120 k-points) on 16 vCPUs (AMD EPYC).", "r²SCAN single point (7 atoms, 1,024 k-points): 21 s on 4 vCPUs (AMD EPYC).", "Together these used 9.7 vCPU-minutes."]}}